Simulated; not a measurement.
{"formula": "CaAc2H8", "space_group": "Immm", "property": "band gap", "method": {"name": "HSE06, without phonons or spin–orbit coupling, but for the values that name the coupling", "program": "dft", "known_error": "In our tests on 150 semiconductors to which it gave 1 to 4 eV, HSE06 missed the measured gap by 0.3 eV on average, and was up to about 1 eV too narrow in ionic ones."}, "notes": ["HSE06's band edges were sought on its k-mesh, at points where the ground state's bands lie at or near their edges, and where its own levels pointed to a narrower gap. So a place that symmetry doesn't fix is usually taken from those bands, and is only rough.", "The change that spin–orbit coupling makes to the gap is from HSE06 made self-consistent with it.", "Coordinates of k are in the reciprocal axes of the conventional cell."], "values": {"band_gap_eV": 2.39, "gap_type": "indirect", "valence_top_at": "near k = (0, 0.17, 1)", "conduction_bottom_at": "near k = (0.37, 0, 1)", "least_direct_gap_eV": 3.47, "least_direct_gap_at": "near k = (0.11, 0, 1)", "band_gap_with_spin_orbit_eV": 2.39, "least_direct_gap_with_spin_orbit_eV": 3.47}, "structure": {"cell": {"a": 4.177, "b": 5.468, "c": 12.39}, "sites": [["Ca", "2a", 0, 0, 0], ["Ac", "4i", 0, 0, 0.3251], ["H", "4h", 0, 0.2424, 0.5], ["H", "4j", 0.5, 0, 0.1954], ["H", "8l", 0, 0.2571, 0.1444]], "relaxed_in": "r²SCAN", "starting_structure": "a calculated one from the Alexandria database"}, "ground_state": {"method": "r²SCAN", "program": "dft", "energy_above_hull_meV_per_atom": 6, "band_gap_eV": 1.98, "band_gap_with_spin_orbit_eV": 1.97, "magnetic_order": "none"}, "run_times": {"this_property": ["HSE06 single point with band energies, 2 runs (11 atoms): 15 s (32 k-points, bands at 3 k-points) and 19 s (72 k-points, bands at 4 k-points) on 16 vCPUs (Intel Xeon).", "HSE06+SOC single point with band energies (11 atoms, 32 k-points, bands at 3 k-points): 3.9 min on 32 vCPUs (AMD EPYC).", "Together these used 2.2 vCPU-hours."]}}